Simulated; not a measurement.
{"formula": "Na2CoGeO4", "space_group": "Pc", "property": "effective masses", "method": {"name": "r²SCAN+U without spin–orbit coupling or phonons, as the bare bands' conductivity masses, averaged over each edge's carriers at 300 K", "program": "The DFT code and BoltzTraP2 26.3.1"}, "notes": ["A carrier's mass is the harmonic mean over directions.", "The distance to the next band is the least at one k-point, among the states within 0.1 eV of the edge.", "A density-of-states mass is that of one band with both spins which would hold as many carriers.", "The moments are held in their order, which a real crystal may have lost at 300 K. Another order, even of nearly the same energy, can halve or double a heavy mass.", "These masses can depend strongly on the U, and with the same U two codes differed by a quarter in one of our tests. Real carriers in such a crystal may hop as small polarons, which are left out.", "Coordinates of k are in the reciprocal axes of the conventional cell.", "The remaining notes are on the crystal's structure and ground state.", "In our tests on oxides, the gap in r²SCAN with a U missed measured ones by 0.5 eV on average, and was about as often too wide as too narrow.", "r²SCAN+U can choose the wrong magnetic order, or give one to a crystal that really has none."], "caution": "Some of these results are doubtful; see the notes after them.", "structure": {"cell": {"a": 5.318, "b": 5.614, "c": 8.913, "beta": 126.6}, "sites": [["Na", "2a", 0, 0.1773, 0], ["Na", "2a", 0.2577, 0.3216, 0.7552], ["Co", "2a", 0.7618, 0.3154, 0.2482], ["Ge", "2a", 0.5208, 0.1834, 0.5024], ["O", "2a", 0.1774, 0.2947, 0.2971], ["O", "2a", 0.4613, 0.1194, 0.0269], ["O", "2a", 0.6357, 0.3431, 0.7049], ["O", "2a", 0.825, 0.2059, 0.4776]], "relaxed_in": "r²SCAN+U (U = 2.3 eV on Co)", "starting_structure": "a measured one from the Crystallography Open Database"}, "values": {"electron_mass_mₑ": 0.39, "electron_masses_by_direction_mₑ": {"along b": 0.38, "at 11° from a": 0.4, "at 11° from the normal to the ab plane": 0.41}, "electron_density_of_states_mass_mₑ": 0.24, "effective_density_of_conduction_states_at_300_K_per_cm3": 3e+18, "conduction_bottom_at": "Γ", "distance_to_the_next_conduction_band_of_its_spin_eV": 3.21, "distance_to_the_conduction_bottom_of_the_other_spin_eV": 0.21, "hole_mass_mₑ": 11, "hole_masses_by_direction_mₑ": {"at 4° from c": 7.5, "along b": 11, "at 4° from the normal to the bc plane": 29}, "hole_density_of_states_mass_mₑ": 9.0, "effective_density_of_valence_states_at_300_K_per_cm3": 6.8e+20, "valence_top_at": "near k = (0.3, 0, 0.09)", "distance_to_the_next_valence_band_of_its_spin_eV": 0.0, "distance_to_the_valence_top_of_the_other_spin_eV": 0.61}, "ground_state": {"method": "r²SCAN+U", "program": "dft", "energy_above_hull_meV_per_atom": 0, "magnetic_order": "ferromagnetic", "kind_of_order_is_decided_in_this_method": false}, "notes_on_the_results": {"notes": ["HSE06 puts the valence top at zone-boundary point k = (0.5, 0, 0), so the holes' masses may differ from these.", "The remaining notes are on the crystal's structure and ground state.", "The magnetic order is undecided, since the lowest states are too close to rank with confidence.", "The gap depends on the order: in r²SCAN+U and on the same k-points, another state, with opposed spins and no net moment, has a gap that is 0.16 eV wider."], "on_the_method": {"known_error": "We have no test on magnets or on bands as narrow as its holes', whose masses depend strongly on the functional and the U, and whose real carriers often hop as small polarons."}}, "run_times": {"this_property": ["r²SCAN+U single point with band energies, 6 runs (16 atoms, 192 k-points, spin-polarised): from 30 s (bands at 58 k-points) to 73 s (bands at 320 k-points) on 16 vCPUs (AMD EPYC), summing to 5.0 min.", "BoltzTraP2, band interpolation and Boltzmann transport (16 atoms, 6 bands, 608 irreducible k-points): 26 s on 4 vCPUs (AMD EPYC).", "Together these used 82 vCPU-minutes."]}}